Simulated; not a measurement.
{"formula": "Bi3GaS6", "space_group": "Cmc2_1", "property": "surface energy and band edges", "of": {"face": "(1 3 0)", "termination": "S, with BiS at 0.37 Å beneath it as cut"}, "method": {"name": "r²SCAN+rVV10 on a slab, with HSE06 for the band edges that are marked so", "program": "dft", "known_error": "In our tests on ten faces, ionisation energies were on average 0.4 eV off in HSE06 and 0.8 in r²SCAN, and up to 1.1 and 1.7 too low (MgO), and seven faces' affinities 0.3 and 0.4 eV off on average, and up to 0.9 and 1.2; the surface energy is untested."}, "notes": ["The band edges are the crystal's own, and leave out the face's states in the gap.", "The slab is bare and stoichiometric. A learned potential (PET-OMat) chose its cut and starting positions, from which r²SCAN+rVV10 relaxed it, with its middle held. A reconstruction may have been missed.", "The remaining notes are on the crystal's structure and ground state.", "Without spin–orbit coupling, the gap in r²SCAN+rVV10 of a compound of Pb, Bi or Po can be far wider than the real one, as it is in PbTe and Bi₂Te₃.", "With spin–orbit coupling a gap in r²SCAN+rVV10 is usually too narrow, so it needn't be nearer the real one than the gap without."], "values": {"surface_energy_J_per_m2": 0.47, "ionisation_energy_eV": 5.9, "electron_affinity_eV": 4.18, "ionisation_energy_hse06_eV": 6.15, "electron_affinity_hse06_eV": 4.01, "gap_at_face_eV": 1.58, "filled_surface_states_above_valence_top_eV": 0.14, "tensile_surface_stress_averaged_over_directions_N_per_m": 0.2, "outer_atoms_move_out_from_slab_middle_A": {"S": 0.15}}, "structure": {"cell": {"a": 10.984, "b": 13.597, "c": 6.538}, "sites": [["Bi", "4a", 0, 0.1019, 0], ["Bi", "8b", 0.1861, 0.3959, 0.0706], ["Ga", "4a", 0, 0.3022, 0.6146], ["S", "4a", 0, 0.2798, 0.2744], ["S", "4a", 0, 0.4553, 0.7572], ["S", "8b", 0.1608, 0.028, 0.2877], ["S", "8b", 0.1639, 0.2353, 0.7826]], "relaxed_in": "r²SCAN+rVV10", "starting_structure": "a calculated one from the Alexandria database", "slab": {"atoms": 100, "thickness_A": 20.9, "surface_cell": {"a": 6.54, "b": 17.82, "gamma": 90.0}}}, "ground_state": {"method": "r²SCAN+rVV10", "program": "dft", "energy_above_hull_meV_per_atom": 34, "magnetic_order": "none"}, "notes_on_the_results": {"notes": ["The cut breaks 10.3 Bi–S (2.71 to 3.01 Å) bonds per nm², besides 3.4 Bi–S (3.12 Å) contacts, for the two new faces together.", "The values leave out spin–orbit coupling, which takes the crystal's gap from 1.72 to 1.21 eV, and can move both band edges."]}, "run_times": {"this_property": ["The learned potential PET-OMat, first guess at the structure, which DFT may not use (20 atoms): 13 s on 4 vCPUs (AMD EPYC).", "The learned potential PET-OMat, screening and relaxations of candidate slabs, 4 runs (at most 128 atoms): from 2.0 min (1 face) to 10 min (13 faces) on 16 vCPUs (AMD EPYC), summing to 19 min.", "r²SCAN+rVV10 relaxation in a fixed cell, 11 runs (cell with vacuum): from 24 s (40 atoms, 6 k-points, 5 steps) to 2.6 min (100 atoms, 3 k-points, 16 steps) on 16 vCPUs (AMD EPYC), summing to 9.9 min.", "r²SCAN+rVV10 relaxation in a fixed cell (60 atoms, 3 k-points, cell with vacuum, 8 steps): 3.2 min on 4 vCPUs (Intel Xeon Platinum 8488C).", "r²SCAN+rVV10 single point, 18 runs: from 11 s (40 atoms, 4 k-points, cell with vacuum) to 2.5 min (60 atoms, 49 k-points, cell with vacuum) on 16 vCPUs (AMD EPYC), summing to 12 min.", "r²SCAN+rVV10 single point, 6 runs: from 21 s (20 atoms, 48 k-points) to 47 s (40 atoms, 4 k-points, cell with vacuum) on 4 vCPUs, summing to 3.5 min.", "r²SCAN+rVV10 single point with band energies, 6 runs (cell with vacuum): from 65 s (60 atoms, 8 k-points, bands at 14 k-points) to 3.7 min (100 atoms, 8 k-points, bands at 14 k-points) on 16 vCPUs (AMD EPYC), summing to 11 min.", "r²SCAN+rVV10 single point with band energies, 2 runs (20 atoms, bands at 1 k-point): 18 s (16 k-points) and 25 s (36 k-points) on 4 vCPUs (AMD EPYC).", "HSE06 single point with band energies (20 atoms, 36 k-points, bands at 6 k-points): 45 s on 32 vCPUs (AMD EPYC).", "HSE06 single point, 5 runs (cell with vacuum): from 56 s (40 atoms, 4 k-points) to 2.0 min (60 atoms, 2 k-points) on 16 vCPUs (AMD EPYC), summing to 6.3 min.", "Together these used 16 vCPU-hours.", "These runs were for 7 cuts of its faces together."]}}